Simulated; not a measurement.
{"formula": "AcScTeO6", "space_group": "P312", "property": "orbital make-up of the electronic states", "method": {"name": "r²SCAN, with Löwdin's projections of the states", "program": "our DFT code", "known_error": "In our tests on 61 crystals, our DFT code and VASP agreed within 0.05 eV on a centre and 1 point on a share nine times in ten, but another choice of orbitals often changes a share by 10 to 60% of itself, and typically moves a centre by 0.1 eV, or by 0.3 for an early metal's d and 0.7 for a metal's p."}, "notes": ["Our DFT code projects the states on free atoms' orbitals, made orthogonal by Löwdin's method, and our own script averages over energy, so counts and shares are approximate.", "A shell's centre is the mean energy of the middle 80% of its filled states, over all its element's atoms, and its marks are the means around their 10% and 90% points. Its count includes its share of the bonds, so a formally empty shell has one too.", "What a shell has below the lowest energy that is counted, as in the 2s bands of N, O and F, is left out, so its count can be short.", "Energies are from the valence-band top, and states are counted down to −12 eV, or −17 for Te 5s. A shell may have gaps between its marks, so its centre is a mean and needn't be a level. Weight in a distant band can pull a mark far out, and the centre too.", "The shares of the highest filled and the lowest empty state are means over any states that are degenerate with them. Those within 0.3 eV can differ, since a flatter band nearby can outweigh that state.", "The rest of the states lies in shells that aren't named, such as most elements' outer s, or in no orbital, as between the atoms. Most metals' empty p shells aren't projected on, so their neighbours' counts and shares take in part of that weight.", "The d shells of Sc and Ac are wide enough to take in part of the neighbours' states, so their weight in the filled states can be too high.", "The f shell of Ac is empty in the free atom, so its count is mixed in from other states, and its weight in the filled states depends much on the projection.", "r²SCAN puts the empty f levels of Ac too low, so their share of the lowest empty states can be too high.", "These states are calculated without spin–orbit coupling, which would split Te 5p.", "The remaining notes are on the crystal's structure and ground state.", "The gap in r²SCAN is typically 20 to 30% too narrow, by our tests."], "values": {"filled_shells": {"Sc 3d": {"electrons_per_atom": 1.1, "centre_eV": -2.13, "lower_mark_eV": -4.7, "upper_mark_eV": -0.7}, "Ac 6d": {"electrons_per_atom": 1.0, "centre_eV": -2.34, "lower_mark_eV": -5.0, "upper_mark_eV": -0.8}, "Ac 5f": {"electrons_per_atom": 0.4, "centre_eV": -1.7, "lower_mark_eV": -4.7, "upper_mark_eV": -0.4}, "Te 5s": {"electrons_per_atom": 0.7, "centre_eV": -8.42, "lower_mark_eV": -9.9, "upper_mark_eV": -8.2}, "Te 5p": {"electrons_per_atom": 1.2, "centre_eV": -4.67, "lower_mark_eV": -4.9, "upper_mark_eV": -4.2}, "O 2p": {"electrons_per_atom": 4.9, "centre_eV": -1.75, "lower_mark_eV": -4.7, "upper_mark_eV": -0.4}}, "shares_within_0.3_eV_of_the_valence_band_top_percent": {"O 2p": 94, "Ac 6d": 1, "Sc 3d": 1, "Ac 5f": 1, "the rest": 2}, "shares_within_0.3_eV_of_the_conduction_band_bottom_percent": {"O 2p": 25, "Te 5s": 22, "Sc 3d": 18, "Ac 5f": 4, "the rest": 30}, "shares_of_the_highest_filled_state_percent": {"O 2p": 94, "Ac 5f": 1, "the rest": 5}, "shares_of_the_lowest_empty_state_percent": {"O 2p": 22, "Te 5s": 21, "Sc 3d": 17, "Ac 5f": 4, "the rest": 36}}, "structure": {"cell": {"a": 5.372, "c": 5.314}, "sites": [["Sc", "1a", 0, 0, 0], ["Ac", "1d", "1/3", "2/3", 0.5], ["Te", "1e", "2/3", "1/3", 0], ["O", "6l", 0.3576, 0.0529, 0.7934]], "relaxed_in": "r²SCAN", "starting_structure": "a calculated one from the Alexandria database"}, "ground_state": {"method": "r²SCAN", "program": "our DFT code", "energy_above_hull_meV_per_atom": 0, "magnetic_order": "none"}, "run_times": {"this_property": ["Our DFT code, r²SCAN single point with density of states (9 atoms, 180 k-points, 1,584-point k-mesh for the density of states): 17 s on 16 vCPUs (Intel Xeon)."]}}